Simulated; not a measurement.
{"formula": "C20H32Cl9In3P4", "space_group": "P1", "property": "surface energy and band edges", "of": {"face": "(1 0 -1)", "terminations": ["Cl, with Cl at 1.00 Å beneath it as cut", "3 H, with H at 0.13 Å, 2 C at 0.42 Å and C3H3 at 0.97 Å beneath it as cut"]}, "method": {"name": "r²SCAN+rVV10 on a slab", "program": "dft"}, "notes": ["The cut isn't flat, but goes round some atoms.", "The cut breaks 0.7 In–Cl (2.61 Å) bonds per nm², for the two new faces together.", "The slab's two sides differ, so its energy and stress are their means, and any pair of numbers is in the order of the terminations.", "The slab is bare and stoichiometric. A learned potential (PET-OMat) chose its cut.", "The remaining notes are on the crystal's structure and ground state.", "The gap in r²SCAN+rVV10 is typically 20 to 30% too narrow, by our tests."], "caution": "Some of these results are doubtful; see the notes after them.", "values": {"mean_surface_energy_J_per_m2": null, "ionisation_energy_eV": null, "electron_affinity_eV": null}, "structure": {"cell": {"a": 8.029, "b": 9.342, "c": 12.77, "alpha": 102.39, "beta": 93.37, "gamma": 93.09}, "sites": [["In", "1a", 0.0053, 0.0007, 0.003], ["In", "1a", 0.0903, 0.482, 0.5936], ["In", "1a", 0.6742, 0.3988, 0.4385], ["C", "1a", 0.1429, 0.5563, 0.8944], ["C", "1a", 0.1432, 0.0798, 0.4893], ["C", "1a", 0.1827, 0.6696, 0.1954], ["C", "1a", 0.2445, 0.7975, 0.2673], ["C", "1a", 0.2607, 0.54, 0.1924], ["C", "1a", 0.2935, 0.2166, 0.7036], ["C", "1a", 0.3234, 0.2236, 0.2418], ["C", "1a", 0.3582, 0.3481, 0.7741], ["C", "1a", 0.3729, 0.0871, 0.7035], ["C", "1a", 0.3844, 0.7954, 0.3358], ["C", "1a", 0.402, 0.536, 0.2608], ["C", "1a", 0.4318, 0.6636, 0.8003], ["C", "1a", 0.4649, 0.666, 0.3338], ["C", "1a", 0.5014, 0.3457, 0.8412], ["C", "1a", 0.5141, 0.0865, 0.7714], ["C", "1a", 0.5788, 0.2161, 0.8402], ["C", "1a", 0.5947, 0.3173, 0.1298], ["C", "1a", 0.6185, 0.8005, 0.5481], ["C", "1a", 0.8159, 0.7528, 0.3605], ["C", "1a", 0.9419, 0.1298, 0.6755], ["P", "1a", 0.1091, 0.2093, 0.6122], ["P", "1a", 0.2638, 0.5213, 0.7776], ["P", "1a", 0.4947, 0.3613, 0.2554], ["P", "1a", 0.6502, 0.6721, 0.4242], ["H", "1a", 0.0389, 0.0825, 0.4309], ["H", "1a", 0.0445, 0.469, 0.8867], ["H", "1a", 0.0734, 0.6713, 0.1416], ["H", "1a", 0.0864, 0.6606, 0.8977], ["H", "1a", 0.1497, 0.9685, 0.5022], ["H", "1a", 0.1829, 0.8984, 0.2692], ["H", "1a", 0.2226, 0.562, 0.9676], ["H", "1a", 0.2596, 0.1151, 0.4593], ["H", "1a", 0.2095, 0.4407, 0.1366], ["H", "1a", 0.2416, 0.2226, 0.1704], ["H", "1a", 0.2522, 0.2469, 0.3128], ["H", "1a", 0.3231, -0.0148, 0.6505], ["H", "1a", 0.3757, 0.1167, 0.2338], ["H", "1a", 0.3774, 0.766, 0.7935], ["H", "1a", 0.4326, 0.8963, 0.3908], ["H", "1a", 0.495, 0.6795, 0.8803], ["H", "1a", 0.5215, 0.635, 0.7396], ["H", "1a", 0.504, 0.7643, 0.5796], ["H", "1a", 0.5025, 0.3104, 0.0622], ["H", "1a", 0.5542, 0.4465, 0.8944], ["H", "1a", 0.5747, -0.0145, 0.7711], ["H", "1a", 0.6099, 0.9119, 0.5355], ["H", "1a", 0.6484, 0.2111, 0.1238], ["H", "1a", 0.6899, 0.2164, 0.8927], ["H", "1a", 0.6951, 0.3997, 0.1277], ["H", "1a", 0.725, 0.7985, 0.605], ["H", "1a", 0.7849, 0.8618, 0.3506], ["H", "1a", 0.8298, 0.6831, 0.2817], ["H", "1a", 0.8253, 0.1243, 0.6261], ["H", "1a", 0.929, 0.1993, 0.7545], ["H", "1a", 0.9328, 0.7593, 0.4098], ["H", "1a", 0.9715, 0.0202, 0.685], ["Cl", "1a", 0.0032, 0.2528, 0.992], ["Cl", "1a", 0.1088, 0.741, 0.5871], ["Cl", "1a", 0.2877, 0.9392, 0.0036], ["Cl", "1a", 0.3828, 0.4389, 0.5174], ["Cl", "1a", 0.6562, 0.1392, 0.4429], ["Cl", "1a", 0.7865, 0.4786, 0.642], ["Cl", "1a", 0.8468, 0.8507, 0.8531], ["Cl", "1a", 0.8867, 0.9811, 0.1656], ["Cl", "1a", 0.9774, 0.4028, 0.3901]], "relaxed_in": "r²SCAN+rVV10", "starting_structure": "a measured one from the Crystallography Open Database", "slab": {"atoms": 204, "thickness_A": 20.9, "surface_cell": {"a": 9.34, "b": 14.68, "gamma": 102.5}}}, "ground_state": {"method": "r²SCAN+rVV10", "program": "dft", "energy_above_hull_meV_per_atom": 64, "magnetic_order": "none"}, "notes_on_the_results": {"notes": ["As cut, the slab has an electric field inside, from a polar cut or from charge that passes between its sides, and it wasn't relaxed. Another termination of this face needn't have one. Such a field tilts a slab's levels, and makes its energy depend on its thickness. So its figures are unreliable, and none is given as a value."], "on_the_method": {"known_error": "None applies, since it gives no value."}}, "run_times": {"this_property": ["The learned potential PET-OMat, first guess at the structure, which DFT may not use (68 atoms): 74 s on 4 vCPUs (AMD EPYC).", "The learned potential PET-OMat, screening and relaxations of candidate slabs, 11 runs: from 8 s (at most 128 atoms) to 19 min (at most 200 atoms, 11 faces) on 16 vCPUs, summing to 50 min.", "r²SCAN+rVV10 single point, 23 runs: from 30 s (68 atoms, 24 k-points) to 16 min (204 atoms, 30 k-points, cell with vacuum) on 16 vCPUs, summing to 89 min.", "r²SCAN+rVV10 single point with band energies, 2 runs (68 atoms, bands at 1 k-point): 18 s (8 k-points) and 29 s (12 k-points) on 16 vCPUs (Intel Xeon).", "HSE06 single point with band energies (68 atoms, 6 k-points, bands at 4 k-points): 1.7 min on 32 vCPUs (Intel Xeon).", "Together these used 38 vCPU-hours.", "These runs were for 8 cuts of its faces together."]}}